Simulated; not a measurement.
{"step": "Ir(hfac)(CO)2* + O* → Ir(CF3C(O)CC(CF3)O)(CO)2* + OH*", "covered_by": "O*, 8 in the cell, or 5.0 a nm²", "abbreviations": {"hfac": "hexafluoroacetylacetonate, C5HO2F6"}, "face": "Ir(111)", "about": "Part of a network of reactions for the thermal atomic layer deposition of Ir on itself. The slab was cut from the crystal at rev-vdW-DF2's lattice (a = 3.859 Å), and is 11.1 Å thick, with its lowest 67% of atoms held. In rev-vdW-DF2's tests of this slab with Cl, CO and an adatom, a finer k-mesh than the energies' moved an energy of adsorption by up to 0.02 eV (1.0%), a wider cell (where the site was the same) by 0.05 eV (2.3%), and more held layers by 0.06 eV (2.9%), where the percentages are of those energies' mean size.", "method": "Plane-wave PAW DFT in our DFT code. rev-vdW-DF2 made the structures and vibrations, from starts that learned potentials proposed, and r²SCAN+rVV10, optB88-vdW and RPBE are single points on those structures. optB88-vdW is close kin to rev-vdW-DF2, so their agreement shows little. RPBE has no dispersion, so it binds large fragments too weakly, to the slab and to each other. A star marks what is adsorbed. Energies are electronic, with no zero-point energy unless they say so. PET-MAD ran with D3 dispersion. The slab is Ir150, with its lowest 100 atoms held, in a cell of 1.61 nm² by 30 Å, with a dipole correction. Its k-mesh is 2×2 shifted for structures and 3×3 shifted for energies, which are extrapolated from a Gaussian smearing of 0.2 eV. Each energy had a search for lower electronic states. rev-vdW-DF2's also tested for a magnet, and the other methods have spin only where it found one. In a bond or a structure the slab's atoms are marked (s) and the layer's (l), and z is from the slab's highest atom under the layer alone. Atoms count as bonded within 1.22 times the sum of their covalent radii plus 0.1 Å, and hollows of different stacking aren't told apart. Wavenumbers are with the slab held still, so by the reduced mass the stretch of a bond to one of its atoms is too low, by up to about half where that atom is much the lighter. The layer is held still too, so the stretch of a heavy atom's bond to one of its light atoms can be several times too low. The layer's copies are spectators, and whatever the equation names is added to them. Every structure has that same count, which stay whole on the slab but are arranged anew, and its energy is taken against the layer alone, as its own search arranged it, which needn't be the lowest way. What is added can squeeze the spectators into the rest of a small cell, which can cost more than on a wide face at this coverage. Only a metal atom that is added, bare or in a complex, may bond to spectators, and not if one of its ligands is their like. Any other bond to one counts as another species, and so as another step. Whether such a layer would form, or last at a process's temperature, isn't tested here. Each reactant and product is at its lowest found, in a cell of its own with the whole layer. But Ir(hfac)(CO)2* was sought by landing the free molecule, so a lower form may lie behind a barrier. A path may pass through such a form, and the values still count from the given one.", "the_layer_alone_in_rev-vdW-DF2": {"copies_by_their_bonds": {"O to 3 Ir": 8}}, "search": "The learned potential PET-MAD began 18 scans and 40 guesses with the bonds half made, tried tops in 64 further arrangements of the spectators, and refined the lowest. Another search began from a low pose of Ir(hfac)(CO)2* that DFT had relaxed. DFT tried only the lowest few paths, and a lower one may exist. Moves between sites, of the spectators too, are taken to be faster than the step.", "known_errors": ["Against 15 barriers of small molecules on Ru, Rh, Ir and NiAl, derived from measurements (three are those of functionals that match molecular beams, one of them RPBE), the mean absolute error was 0.41 eV (46% of the mean size) in rev-vdW-DF2, 0.50 (55%) in r²SCAN+rVV10, 0.35 (39%) in optB88-vdW and 0.16 (18%) in RPBE. On average rev-vdW-DF2 put the 7 from the gas 0.56 eV (77%) too low, the 5 splittings on the surface 0.29 eV (31%) too low and the 3 recombinations 0.28 eV (22%) too high. In rev-vdW-DF2, 29 differences between them of over 0.2 eV (0.87 on average) were 58% off, and 86% had the right sign. So rev-vdW-DF2 missed our pass mark (0.2 eV and 25%, with differences under 50% off and 85% right in sign). RPBE met it. Trends between faces are barely tested. No measured case had a halogen, a precursor or a large ligand, or was on Mo or a silicide.", "In all 26 whole reactions that were checked against tabulated enthalpies (of metal halides, carbonyls and RuO₄), all four methods put the way from the gaseous precursor to the film too far uphill, by a mean 1.6 to 1.9 eV a molecule (47% to 57% of the mean size). Their spread doesn't show this error, and how it's shared among the steps is unknown.", "That check is of clean faces. Among spectators only two values were checked, water's binding among O on Ru and CO's barrier to burning among O on Rh (with 0.44 of a layer, against the measured 0.5), and the mean absolute error was 0.18 eV (20% of the mean size) in rev-vdW-DF2, 0.33 (37%) in r²SCAN+rVV10, 0.18 (21%) in optB88-vdW and 0.27 (30%) in RPBE. These are too few for a pass.", "A lower arrangement may exist. A fragment that is no step's reactant has seldom had such a start.", "Of 161 random states and tops on covered faces, a search twice as long from another seed found one lower by over 0.1 eV for 29 (18%), by 1.12 eV at most, and only a higher one for 25. It found one for 1 of the 2 that had none.", "In 14 random cases with no spin in the narrower cells, VASP's r²SCAN+rVV10 gave the saddles' heights over their two ends within 0.008 eV of this program's on average (1.0% of their mean size), and 0.04 eV at worst."], "outcome": "The top is a saddle that was converged on DFT's forces, with a negative curvature along its mode. DFT relaxations from its two sides gave the structures before and after it. Those could stop at 0.05 eV/Å, so either may be a shelf and no true minimum.", "top_above_the_reactants_eV": {"covered": {"rev-vdW-DF2": 1.87, "r²SCAN+rVV10": 1.85, "optB88-vdW": 2.01, "RPBE": 2.79, "range": "0.94 eV, 44% of their mean size (0.16 eV without RPBE)"}, "clean": {"rev-vdW-DF2": 1.55, "r²SCAN+rVV10": 1.66, "optB88-vdW": 1.59, "RPBE": 1.62}}, "rise_of_the_top_from_the_clean_face_eV": {"rev-vdW-DF2": 1.1, "r²SCAN+rVV10": 1.02, "optB88-vdW": 1.11, "RPBE": 1.44, "range": "0.42 eV, 36% of their mean size (0.09 eV without RPBE)", "signs": "agree"}, "rates": {"about": "By transition-state theory, at kT/h over the highest in free energy of the top and the two sides, with no tunnelling, diffusion or count of equivalent paths. Where two fragments meet, a constant is per site, and is to be multiplied by both coverages. The adsorbate's atoms vibrate harmonically on a rigid slab, with imaginary modes and those under 50 cm⁻¹ raised to that, which understates the entropy of what is loosely bound. They leave out the layer's own vibrations and the entropy of its arrangements. The products apart have no energy here, so no rise to them is counted.", "°C": [200, 300, 400], "forward": {"rev-vdW-DF2_zero_point_change_to_the_top_eV": -0.22, "rev-vdW-DF2_prefactor_over_the_top_at_300_°C_per_s": "1.1e+12", "log10_rate_constant_per_s": {"rev-vdW-DF2": [-5.6, -2.5, -0.3], "r²SCAN+rVV10": [-5.4, -2.3, -0.1], "optB88-vdW": [-7.1, -3.7, -1.3], "RPBE": [-15.4, -10.6, -7.2], "range": [10.0, 8.3, 7.1], "range_without_RPBE": [1.7, 1.4, 1.2]}}}, "in_rev-vdW-DF2": {"apart": {"Ir(hfac)(CO)2*": "Ir to 3 Ir; C to 1 Ir (×2)", "O*": "O to 3 Ir"}, "along_the_path": {"before": {"eV_against_the_top_on_the_structures_mesh": -1.23, "parting_C8–H9_Å": 1.09, "forming_H9–O20_Å": 2.4, "bonded": "Ir to 3 Ir; C to 1 Ir (×4); O to 3 Ir"}, "top": {"eV_against_the_top_on_the_structures_mesh": 0.0, "parting_C8–H9_Å": 1.5, "forming_H9–O20_Å": 1.17, "bonded": "Ir to 3 Ir; C to 1 Ir (×4); O to 2 Ir"}, "after": {"eV_against_the_top_on_the_structures_mesh": -0.23, "parting_C8–H9_Å": 2.32, "forming_H9–O20_Å": 0.98, "bonded": "Ir to 3 Ir; C to 1 Ir (×4); O to 2 Ir"}}, "at_the_top": {"bonds_to_the_slab_Å": {"Ir1–Ir(s)": [2.51, 2.74, 2.77], "C2–Ir(s)": [2.05], "C4–Ir(s)": [1.97], "C7–Ir(s)": [2.25], "C8–Ir(s)": [2.11], "O20–Ir(s)": [2.08, 2.1]}, "own_bonds_Å": {"Ir1–C2": 2.03, "C2–O3": 1.17, "Ir1–C4": 2.09, "C4–O5": 1.17, "Ir1–O6": 2.04, "O6–C7": 1.37, "C7–C8": 1.52, "C8–C10": 1.43, "Ir1–O11": 2.05, "C10–O11": 1.28, "C10–C12": 1.55, "C12–F13": 1.35, "C12–F14": 1.34, "C12–F15": 1.35, "C7–C16": 1.56, "C16–F17": 1.34, "C16–F18": 1.36, "C16–F19": 1.35, "H9–O20": 1.17}, "bader_charge_e": -1.07, "bader_charges_e": {"Ir1": 0.79, "C2": 0.83, "O3": -1.03, "C4": 0.84, "O5": -1.03, "O6": -0.94, "C7": 0.5, "C8": -0.25, "C10": 0.76, "O11": -1.02, "C12": 1.81, "F13": -0.62, "F14": -0.63, "F15": -0.6, "C16": 1.77, "F17": -0.63, "F18": -0.61, "F19": -0.64, "O20": -0.84}, "work_function_eV": {"the_layer_alone": 6.11, "with_it": 6.42}, "wavenumbers_cm-1": "1205i 47 60 64 67 70 73 76 83 93 113 123 149 164 179 201 217 225 236 252 263 283 298 324 371 397 407 421 424 457 474 481 491 494 504 506 524 549 576 582 614 661 707 731 771 874 937 1006 1070 1097 1101 1120 1147 1158 1225 1251 1338 1368 1840 1857", "to_the_nearest_spectators_Å": ["F14–O(l) 2.92", "O3–O(l) 2.93", "O5–O(l) 2.94"], "structure_Å": "Ir1 0.00 0.00 2.04; C2 -1.30 1.56 2.12; O3 -1.79 2.20 2.98; C4 1.62 1.32 2.07; O5 2.16 1.71 3.04; O6 1.18 -1.61 2.47; C7 0.79 -2.87 2.10; C8 -0.69 -3.21 1.97; H9 -1.02 -4.67 1.93; C10 -1.57 -2.38 2.72; O11 -1.44 -1.13 2.98; C12 -2.80 -2.95 3.47; F13 -3.90 -2.21 3.26; F14 -3.07 -4.22 3.12; F15 -2.52 -2.93 4.79; C16 1.49 -3.82 3.11; F17 2.82 -3.60 3.17; F18 0.98 -3.58 4.35; F19 1.29 -5.13 2.85; O20 -1.20 -5.75 1.53; Ir(s) 0.09 -0.97 -0.27; Ir(s) -1.29 1.41 0.08; Ir(s) 1.45 1.35 0.11; Ir(s) 1.40 -3.31 -0.02; Ir(s) -1.29 -3.24 -0.06; Ir(s) -2.57 -5.66 -0.06; Ir(s) 0.09 -5.69 -0.11; O(l) -5.28 -4.11 1.22; O(l) -4.01 2.89 1.21; O(l) 4.12 2.94 1.22"}}, "notes": ["Some of the clean face's values are from a cell of another width."], "run_times": ["a search for a fragment's layers with the learned potential PET-MAD (179 atoms): 2,130 s on 16 vCPUs (AMD EPYC).", "anneals by molecular dynamics, and relaxations with a learned potential, and not DFT (158 atoms): 141 s on one shared H100.", "relaxations with a learned potential, and not DFT (158 atoms): 1 s on one shared H100.", "rev-vdW-DF2 relaxation of a slab in our DFT code, 4 runs (158 atoms): 162 to 243 s each on 16 vCPUs (AMD EPYC).", "a run of our DFT code that needed more memory, 3 runs (158 to 178 atoms): 214 to 400 s each on 16 vCPUs (AMD EPYC, Intel Xeon).", "rev-vdW-DF2 single point on a slab in our DFT code, with a search for lower electronic states, 3 runs (158 to 178 atoms): 683 to 1,618 s each on 32 vCPUs (AMD EPYC).", "a search for a fragment's poses with the learned potential PET-MAD (169 atoms): 2,943 s on 16 vCPUs (AMD EPYC).", "a search for a step's saddles with the learned potential PET-MAD, 3 runs (170 to 178 atoms): 1,748 to 4,172 s each on 16 vCPUs (Intel Xeon).", "a search for a fragment's poses among spectators with the learned potential PET-MAD (177 atoms): 2,332 s on 16 vCPUs (Intel Xeon).", "rev-vdW-DF2 search for a saddle and its ends in our DFT code, with the learned potential PET-MAD choosing the steps, 2 runs (178 atoms): 2,966 to 4,170 s each on 16 vCPUs (Intel Xeon).", "r²SCAN+rVV10 single point on a slab in our DFT code, with a search for lower electronic states, 2 runs (158 to 178 atoms): 910 to 1,013 s each on 16 vCPUs (AMD EPYC, Intel Xeon).", "optB88-vdW single point on a slab in our DFT code, with a search for lower electronic states, 2 runs (158 to 178 atoms): 325 s each on 16 vCPUs (AMD EPYC, Intel Xeon).", "RPBE single point on a slab in our DFT code, with a search for lower electronic states, 2 runs (158 to 178 atoms): 224 to 229 s each on 16 vCPUs (AMD EPYC).", "rev-vdW-DF2 single point on a slab in our DFT code, with a search for lower electronic states (158 atoms): 134 s on 16 vCPUs (AMD EPYC).", "rev-vdW-DF2 force constants of an adsorbate by finite differences in our DFT code, 4 runs (178 atoms): 1,756 to 6,227 s each on 16 vCPUs (AMD EPYC, Intel Xeon)."]}